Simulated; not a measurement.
{"formula": "ThS2", "space_group": "Pnma", "property": "relaxed structure and ground state", "method": {"name": "BLYP", "program": "dft", "in_general": "The crystal is relaxed with density functional theory in a plane-wave PAW code, using BLYP, a GGA functional, with spin. DFT starts from a learned potential's guess (PET-MAD or PET-OMat) where that lies near the starting structure, and from the starting structure too where the guess goes far. A few collinear magnetic orders are tried wherever a moment survives, and the relaxation keeps the starting symmetry unless such an order lowers it. All this is at 0 K, for perfectly ordered crystals, without zero-point energy, spin–orbit coupling, a Hubbard U or long-range dispersion forces."}, "notes": ["Thorium has no stable isotope, so this crystal is radioactive."], "structure": {"cell": {"a": 7.406, "b": 4.427, "c": 8.823}, "sites": [["Th", "4c", 0.254, 0.25, 0.1088], ["S", "4c", 0.3618, 0.25, 0.424], ["S", "4c", 0.4795, 0.25, 0.8393]], "relaxed_in": "BLYP", "starting_structure": "a measured one from the Crystallography Open Database", "before_relaxation": {"space_group": "Pnma", "cell": {"a": 7.267, "b": 4.273, "c": 8.615}, "sites": [["Th", "4c", 0.2474, 0.25, 0.1198], ["S", "4c", 0.3597, 0.25, 0.4302], ["S", "4c", 0.4703, 0.25, 0.8338]]}}, "values": {"volume_Å3_per_atom": 24.11, "density_g_per_cm3": 6.8, "formation_energy_eV_per_atom": -2.059, "band_gap_eV": 1.51, "least_direct_gap_eV": 1.51, "magnetic_order": "none"}, "measured": ["Measured at an unlisted temperature: a = 7.267 Å, b = 4.273 Å and c = 8.615 Å (Zeitschrift für Naturforschung A 39, 778, 1984; COD 7222862). The relaxed volume is 8.1% larger. In the measured cell, the relaxed fractional coordinates put every atom within 0.11 Å of its measured place."], "notes_on_the_results": {"notes": ["Relaxed ThS₂: space group Pnma, 12 atoms in the primitive cell, 24.11 Å³ per atom, 6.80 g/cm³", "Neighbours: Th has 9 S (7 at 2.88 to 3.00 and 2 at 3.47 Å). S1 has 4 Th (2 at 2.88, 1 at 2.89 and 1 at 2.92 Å). S2 has 5 Th (1 at 2.91, 2 at 3.00 and 2 at 3.47 Å).", "Formation energy: −2.059 eV per atom, from fcc Th (space group Fm-3m) and orthorhombic S₈ (space group Fddd).", "Magnetism: no moments survive from a start with parallel spins.", "Band gap (BLYP): 1.51 eV, direct, at Γ."]}, "run_times": {"this_calculation": ["BLYP single point, 2 runs (12 atoms): 8 s (32 k-points, spin-polarised) and 10 s (144 k-points) on 4 vCPUs (AMD EPYC).", "BLYP relaxation (12 atoms, 72 k-points, 6 steps): 14 s on 4 vCPUs (AMD EPYC).", "BLYP single point with band energies, 2 runs (12 atoms, 45 k-points): 6 s (bands at 14 k-points) and 11 s (bands at 69 k-points) on 4 vCPUs (AMD EPYC).", "Together these used 3.3 vCPU-minutes."]}}